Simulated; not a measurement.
{"formula": "Fe3Co2", "space_group": "P4/mmm", "property": "relaxed structure and formation energy", "method": {"name": "r²SCAN", "program": "dft", "known_error": "On magnetic metals in our tests, it missed measured formation enthalpies by 0.08 eV per atom and volumes by 2% on average. Its competing phases and elements may have used any of our builds. Put on one zero, their energies agreed within 0.13 meV per atom in nine of ten, but about one magnetic run in fifty ended in another state."}, "notes": ["A learned potential took the relaxation's first steps, and DFT finished it. No distortion of lower symmetry was looked for, except any that an order of spins or orbitals brings, so the crystal may be unstable against one.", "The hull is built from a list of measured and predicted phases of these elements, in the same method. Most of those were relaxed by a learned potential and then loosely by DFT, which in a few left the potential's cell as it was.", "In our tests the cohesive energies of 22 transition metals missed by 0.4 eV per atom on average, and a compound carries its elements' errors in proportion.", "The states at the Fermi level are averaged over about 0.1 eV.", "A label such as Fe1 counts that element's sites, in the structure's order.", "The formation energy is relative to ferromagnetic bcc Fe and ferromagnetic fcc Co (lower in r²SCAN than its usual form).", "r²SCAN puts the magnetic metals Cr, Fe and Co too low in energy beside many of their compounds, so one that has been made can seem unstable, most of all where that element is among its competing phases. In our tests, the formation energies of CoSb, Co₂P, Zr₂Co, HfCo₂, FeGe, FeSi and Cr₃Si lay about 0.1 to 0.2 eV per atom above measured ones, but those of Pt's alloys with Cr or Fe (CrPt₃, FePt, FePt₃ and Fe₃Pt) lay about as far below.", "r²SCAN can give a metal moments that are too large, or that the real one lacks, and can choose the wrong order."], "caution": "Some of these results are doubtful; see the notes after them.", "structure": {"cell": {"a": 2.836, "c": 14.26}, "sites": [["Fe", "1a", 0, 0, 0], ["Fe", "1d", 0.5, 0.5, 0.5], ["Fe", "2g", 0, 0, 0.1996], ["Fe", "2g", 0, 0, 0.398], ["Co", "2h", 0.5, 0.5, 0.0994], ["Co", "2h", 0.5, 0.5, 0.2979]], "relaxed_in": "r²SCAN", "before_relaxation": {"source": "a guess, made by putting other elements into another crystal's structure, and relaxing or resizing it with learned potentials", "space_group": "P4/mmm", "cell": {"a": 2.502, "c": 18.163}, "sites": [["Fe", "1a", 0, 0, 0], ["Fe", "1d", 0.5, 0.5, 0.5], ["Fe", "2g", 0, 0, 0.199], ["Fe", "2g", 0, 0, 0.394], ["Co", "2h", 0.5, 0.5, 0.0999], ["Co", "2h", 0.5, 0.5, 0.2961]]}}, "values": {"formation_energy_eV_per_atom": -0.187, "energy_above_hull_meV_per_atom": 4, "cohesive_energy_eV_per_atom": 4.88, "band_gap_eV": 0.0, "states_at_fermi_level_per_eV_per_atom": 0.34, "unenhanced_sommerfeld_coefficient_mJ_per_K2_per_mol_of_atoms": 0.81, "density_g_per_cm3": 8.26, "volume_Å3_per_atom": 11.47, "magnetic_order": "ferromagnetic", "kind_of_order_is_decided_in_this_method": true, "net_moment_μB_per_formula_unit": 12.13, "dimensions_of_bonding": 3, "is_polar": false, "nearest_neighbours_Å": {"Fe–Co": 2.45, "Fe–Fe": 2.48}, "neighbours": {"Fe1": "8 Co at 2.46 Å and 6 Fe (4 at 2.84 and 2 at 2.85 Å)", "Fe2": "12 Fe (8 at 2.48 and 4 at 2.84 Å) and 2 Co at 2.88 Å", "Fe3": "8 Co (4 at 2.45 and 4 at 2.46 Å) and 6 Fe (1 at 2.83, 4 at 2.84 and 1 at 2.85 Å)", "Fe4": "4 Co at 2.46 Å and 10 Fe (4 at 2.48 and 6 at 2.83 to 2.91 Å)", "Co1": "8 Fe at 2.46 Å and 6 Co (2 at 2.83 and 4 at 2.84 Å)", "Co2": "9 Fe (4 at 2.45, 4 at 2.46 and 1 at 2.88 Å) and 5 Co (1 at 2.83 and 4 at 2.84 Å)"}, "lowest_mixture_of_other_formulas": [{"formula": "Fe5Co3", "space_group": "Im-3m", "share_of_atoms": 0.6, "formation_energy_eV_per_atom": -0.182, "structure_is_from": "the Materials Project"}, {"formula": "Fe9Co7", "space_group": "Pm-3m", "share_of_atoms": 0.4, "formation_energy_eV_per_atom": -0.205, "structure_is_from": "the Materials Project"}], "energy_above_that_mixture_meV_per_atom": 4}, "notes_on_the_results": {"notes": ["The crystal's relaxation moved far from the starting structure.", "Another structure of this formula, one from Alexandria in space group I4/mmm, is level with the crystal, and has nearly the same volume."]}, "run_times": {"relaxation_and_ground_state": ["The learned potential PET-OMat, first guess at the structure, which DFT may not use (10 atoms): 12 s on 4 vCPUs (Intel Xeon).", "r²SCAN single point, 30 runs (10 atoms): from 12 s (98 k-points, spin-polarised) to 78 s (484 k-points, spin-polarised, light settings) on 4 vCPUs, summing to 14 min.", "r²SCAN single point, 24 runs (spin-polarised): from 14 s to 25 s (both of those: 20 atoms, 200 k-points, light settings) on 16 vCPUs, summing to 7.1 min.", "r²SCAN relaxation, 5 runs (spin-polarised): from 14 s (10 atoms, 324 k-points, 5 steps) to 33 s (10 atoms, 324 k-points, 12 steps) on 16 vCPUs (AMD EPYC), summing to 1.9 min.", "r²SCAN single point, with its SCF unconverged, 4 runs (10 atoms, 392 k-points, spin-polarised, light settings): 3.8 to 4.1 min each on 4 vCPUs (AMD EPYC), summing to 16 min.", "r²SCAN single point, 4 runs (10 atoms, 392 k-points, spin-polarised, light settings): 1.8 to 3.0 min each on 16 vCPUs (AMD EPYC), summing to 9.7 min.", "r²SCAN single point, 2 runs (10 atoms, 392 k-points, spin-polarised, light settings): 71 s each on 4 vCPUs (AMD EPYC).", "r²SCAN single point with band energies (10 atoms, 864 k-points, bands at 198 k-points, spin-polarised): 25 s on 16 vCPUs (AMD EPYC).", "Together these used 7.2 vCPU-hours."]}}